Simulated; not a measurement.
{"formula": "ZnGaAl4", "space_group": "Cmcm", "property": "Bader charges", "method": {"name": "r²SCAN, with Bader's analysis of the density", "program": "our DFT code", "known_error": "In our tests on over 100 crystals, our DFT code's and VASP's mean charges of an element differed by 0.01 e in the median, and by about 0.3 e at most, in perchlorates, where our DFT code's match a calculation with all the electrons."}, "notes": ["Sites are numbered by element in the order of the structure's list, and are given only where an element's atoms differ by 0.05 e or more.", "A Bader charge is not an oxidation state: in a salt it's usually smaller, and in an alloy it also counts how the atoms share the space.", "Our own script averages the atoms' charges, and gives any maximum of the density on a bond between two like atoms of a non-metal or metalloid to those atoms.", "Electrons between the atoms, as in an electride, count as an atom's unless the density has a maximum there."], "values": {"mean_charges_e": {"Zn": -0.65, "Ga": -0.91, "Al": 0.39}, "charges_of_unlike_sites_e": {"Al1": 0.24, "Al2": 0.31, "Al3": 0.51}, "mean_basin_volumes_Å3": {"Zn": 18.3, "Ga": 24.3, "Al": 14.7}}, "structure": {"cell": {"a": 3.888, "b": 18.832, "c": 5.545}, "sites": [["Zn", "4c", 0, 0.4239, 0.25], ["Ga", "4c", 0, 0.7254, 0.25], ["Al", "4a", 0, 0, 0], ["Al", "4c", 0, 0.5772, 0.25], ["Al", "8f", 0, 0.1534, 0.5036]], "relaxed_in": "r²SCAN", "starting_structure": "a calculated one from the Alexandria database"}, "ground_state": {"method": "r²SCAN", "program": "our DFT code", "energy_above_hull_meV_per_atom": 90, "magnetic_order": "none"}, "run_times": {"this_property": ["Our DFT code, r²SCAN single point with Bader charges (12 atoms, 450 k-points): 18 s on 16 vCPUs (Intel Xeon)."]}}